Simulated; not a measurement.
{"formula": "RhSi3As2", "space_group": "P1", "property": "orbital make-up of the electronic states", "method": {"name": "r²SCAN, with Löwdin's projections of the states", "program": "our DFT code", "known_error": "In our tests on 61 crystals, our DFT code and VASP agreed within 0.05 eV on a centre and 1 point on a share nine times in ten, but another choice of orbitals often changes a share by 10 to 60% of itself, and typically moves a centre by 0.1 eV, or by 0.3 for an early metal's d and 0.7 for a metal's p."}, "notes": ["Our DFT code projects the states on free atoms' orbitals, made orthogonal by Löwdin's method, and our own script averages over energy, so counts and shares are approximate.", "A shell's centre is the mean energy of the middle 80% of its filled states, over all its element's atoms, and its marks are the means around their 10% and 90% points. Its count includes its share of the bonds, so a formally empty shell has one too.", "Energies are from the valence-band top, and states are counted down to −12 eV, or −17 for Si 3p, As 4s and As 4p. A shell may have gaps between its marks, so its centre is a mean and needn't be a level. Weight in a distant band can pull a mark far out, and the centre too.", "The shares of the highest filled and the lowest empty state are means over any states that are degenerate with them. Those within 0.3 eV can differ, since a flatter band nearby can outweigh that state.", "The rest of the states lies in shells that aren't named, such as most elements' outer s, or in no orbital, as between the atoms. Most metals' empty p shells aren't projected on, so their neighbours' counts and shares take in part of that weight."], "structure": {"cell": {"a": 5.244, "b": 5.693, "c": 7.748, "alpha": 95.5, "beta": 92.98, "gamma": 109.57}, "sites": [["Rh", "1a", 0, 0, 0], ["Rh", "1a", 0.1199, 0.2447, 0.3812], ["Si", "1a", 0.1827, 0.7357, 0.8247], ["Si", "1a", 0.3384, 0.0161, 0.2134], ["Si", "1a", 0.4621, 0.2827, 0.6188], ["Si", "1a", 0.7131, 0.6145, 0.0749], ["Si", "1a", 0.7811, 0.2516, 0.1603], ["Si", "1a", 0.8212, 0.8881, 0.4824], ["As", "1a", 0.3144, 0.3939, 0.889], ["As", "1a", 0.4284, 0.6604, 0.2974], ["As", "1a", 0.6249, 0.9789, 0.7437], ["As", "1a", 0.9144, 0.5305, 0.5597]], "relaxed_in": "r²SCAN", "starting_structure": "a calculated one from the Alexandria database"}, "values": {"filled_shells": {"Rh 4d": {"electrons_per_atom": 8.3, "centre_eV": -2.98, "lower_mark_eV": -5.2, "upper_mark_eV": -1.2}, "Si 3p": {"electrons_per_atom": 2.6, "centre_eV": -3.65, "lower_mark_eV": null, "upper_mark_eV": -0.8}, "As 4s": {"electrons_per_atom": 1.5, "centre_eV": -11.06, "lower_mark_eV": -13.2, "upper_mark_eV": -5.1}, "As 4p": {"electrons_per_atom": 3.5, "centre_eV": -3.51, "lower_mark_eV": -7.8, "upper_mark_eV": -0.9}}, "shares_within_0.3_eV_of_the_valence_band_top_percent": {"Si 3p": 45, "As 4p": 34, "Rh 4d": 8, "As 4s": 3, "the rest": 10}, "shares_within_0.3_eV_of_the_conduction_band_bottom_percent": {"Si 3p": 30, "Rh 4d": 27, "As 4p": 16, "As 4s": 9, "the rest": 19}, "shares_of_the_highest_filled_state_percent": {"Si 3p": 49, "As 4p": 34, "Rh 4d": 5, "As 4s": 2, "the rest": 9}, "shares_of_the_lowest_empty_state_percent": {"Rh 4d": 33, "Si 3p": 20, "As 4s": 14, "As 4p": 10, "the rest": 23}}, "ground_state": {"method": "r²SCAN", "program": "our DFT code", "energy_above_hull_meV_per_atom": 77, "magnetic_order": "none"}, "notes_on_the_results": {"notes": ["Part of Si 3p lies far down, among the s bands, which pull its lower mark down to −9.8 eV, so that isn't given as a value.", "The remaining notes are on the crystal's structure and ground state.", "At its size, the gap in r²SCAN is typically 20 to 40% too narrow, by our tests, and can be under half the real one."]}, "run_times": {"this_property": ["Our DFT code, r²SCAN single point with density of states (12 atoms, 144 k-points, 968-point k-mesh for the density of states): 80 s on 16 vCPUs (AMD EPYC)."]}}